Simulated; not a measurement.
{"formula": "TiTa14Ru", "space_group": "Cmmm", "property": "Mössbauer parameters", "of": {"nucleus": "99Ru"}, "method": {"name": "r²SCAN", "program": "dft", "known_error": "In our tests its isomer shifts missed 11 measured ones by 0.06 mm/s on average, of a range of 1.9."}, "notes": ["The parameters are for atoms at rest. Velocities are for the γ ray of 89.4 keV. The coupling is eQVzz, for the excited level's tabulated quadrupole moment Q of +231 mb (Stone, IAEA, INDC(NDS)-0833, 2021).", "The hyperfine field rests on the calculated magnetic order, leaves out its orbital and dipolar parts, which can be as large, and isn't given as a value. In our tests on two oxides, with parallel spins, it was 0.9 and 2.9 times the measured one.", "The isomer shift is against Ru metal, from the density at the nucleus by a straight line that is fitted to the measured shifts of 11 sites. Four of those are complex ions, which we calculated in salts of our own choice. We haven't compared this nucleus's calculated couplings with measured ones.", "Spin–orbit coupling is left out, which can move the gradients at and beside Ta. In our tests it moved some heavy elements' by next to nothing, and Bi's in Bi₂Se₃ by over half.", "The gradients are those of the magnetic state, whose order, uneven filling of the orbitals or slight distortion can give a site a gradient or an asymmetry that the structure's symmetry forbids.", "The remaining notes are on the crystal's structure and ground state.", "r²SCAN can give a metal moments that are too large, or that the real one lacks, and can choose the wrong order."], "caution": "Some of these results are doubtful; see the notes after them.", "structure": {"cell": {"a": 6.58, "b": 9.281, "c": 9.237}, "sites": [["Ti", "2a", 0, 0, 0], ["Ta", "2c", 0.5, 0, 0.5], ["Ta", "2d", 0, 0, 0.5], ["Ta", "4e", 0.25, 0.25, 0], ["Ta", "4f", 0.25, 0.25, 0.5], ["Ta", "8n", 0, 0.2448, 0.2486], ["Ta", "8o", 0.2559, 0, 0.2425], ["Ru", "2b", 0.5, 0, 0]], "relaxed_in": "r²SCAN", "starting_structure": "a calculated one from the Alexandria database"}, "values": {"sites": {"Ru": {"isomer_shift_mm_per_s": 0.04, "quadrupole_coupling_mm_per_s": 0.07, "Vzz_1e21_V_per_m2": 0.86, "asymmetry": 0.54, "Vzz_axis": "along c", "contact_hyperfine_field_T": null}}}, "ground_state": {"method": "r²SCAN", "program": "dft", "energy_above_hull_meV_per_atom": 49, "magnetic_order": "ferromagnetic", "kind_of_order_is_decided_in_this_method": false}, "notes_on_the_results": {"notes": ["At Ru, a coarser mesh of k-points changes the quadrupole coupling by 0.01 mm/s.", "At Ru the calculation gives a contact hyperfine field of −2.2 T, counted as positive along the crystal's net spin moment.", "By Löwdin's projections, Ru's d orbitals hold 7.27 electrons, and dxy + dx²−y² − (dxz + dyz)/2 − dz² is −0.02, with z along the axis of Vzz. These counts move charge from anions to cations, so they compare only between sites with like neighbours, and to about 0.03 electron. A positive imbalance makes Vzz more positive, but uneven p orbitals, which aren't counted, often outweigh it.", "The remaining notes are on the crystal's structure and ground state.", "The magnetic order is undecided, since the lowest states are too close to rank with confidence."]}, "run_times": {"this_property": ["r²SCAN single point with electric field gradients, 2 runs (16 atoms, spin-polarised): 1.8 min (847 k-points) and 2.9 min (360 k-points) on 16 vCPUs.", "r²SCAN single point (16 atoms, 800 k-points, spin-polarised): 3.5 min on 16 vCPUs (AMD EPYC).", "Together these used 2.2 vCPU-hours."]}}